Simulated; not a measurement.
{"formula": "TiNi4Pt3", "space_group": "I4/mmm", "property": "relaxed structure and formation energy", "method": {"name": "r²SCAN", "program": "dft", "known_error": "On magnetic metals in our tests, it missed measured formation enthalpies by 0.08 eV per atom and volumes by 2% on average. Its competing phases and elements may have used any of our builds. Put on one zero, their energies agreed within 0.13 meV per atom in nine of ten, but about one magnetic run in fifty ended in another state."}, "notes": ["A learned potential took the relaxation's first steps, and DFT finished it. No distortion of lower symmetry was looked for, except any that an order of spins or orbitals brings, so the crystal may be unstable against one.", "The values with spin–orbit coupling rest on a further run, with no atom moved and the spins started along c. All the others leave it out.", "The hull is built from a list of measured and predicted phases of these elements, in the same method. Most of those were relaxed by a learned potential and then loosely by DFT, which in a few left the potential's cell as it was.", "In our tests the cohesive energies of 22 transition metals missed by 0.4 eV per atom on average, and a compound carries its elements' errors in proportion.", "The states at the Fermi level are averaged over about 0.1 eV.", "A label such as Pt1 counts that element's sites, in the structure's order.", "The formation energy is relative to ω-Ti (lower in r²SCAN than its usual form), ferromagnetic fcc Ni and fcc Pt.", "Our list of phases has no other structure of this formula, so none was compared."], "caution": "Some of these results are doubtful; see the notes after them.", "structure": {"cell": {"a": 3.771, "c": 14.446}, "sites": [["Ti", "2a", 0, 0, 0], ["Ni", "8g", 0, 0.5, 0.1227], ["Pt", "2b", 0, 0, 0.5], ["Pt", "4e", 0, 0, 0.2535]], "relaxed_in": "r²SCAN", "before_relaxation": {"source": "a calculated one from the Alexandria database", "space_group": "I4/mmm", "cell": {"a": 3.804, "c": 14.608}, "sites": [["Ti", "2a", 0, 0, 0], ["Ni", "8g", 0, 0.5, 0.1226], ["Pt", "2b", 0, 0, 0.5], ["Pt", "4e", 0, 0, 0.2532]]}}, "values": {"formation_energy_eV_per_atom": -0.374, "energy_above_hull_meV_per_atom": 87, "cohesive_energy_eV_per_atom": 5.42, "band_gap_eV": 0.0, "states_at_fermi_level_per_eV_per_atom": 0.64, "unenhanced_sommerfeld_coefficient_mJ_per_K2_per_mol_of_atoms": 1.51, "density_g_per_cm3": 14.03, "volume_Å3_per_atom": 12.84, "magnetic_order": "ferrimagnetic", "kind_of_order_is_decided_in_this_method": false, "net_moment_μB_per_formula_unit": 0.78, "formation_energy_with_spin_orbit_eV_per_atom": -0.371, "band_gap_with_spin_orbit_eV": 0.0, "states_at_fermi_level_with_spin_orbit_per_eV_per_atom": 0.65, "dimensions_of_bonding": 3, "is_polar": false, "nearest_neighbours_Å": {"Ni–Pt": 2.59, "Ti–Ni": 2.59}, "neighbours": {"Ti": "8 Ni at 2.59 Å and 4 Pt at 2.67 Å [cuboctahedron]", "Ni": "2 Ti at 2.59 Å, 6 Pt (2 at 2.59, 2 at 2.60 and 2 at 2.67 Å) and 4 Ni at 2.67 Å [cuboctahedron]", "Pt1": "8 Ni at 2.59 Å and 4 Ti at 2.67 Å [cuboctahedron]", "Pt2": "8 Ni (4 at 2.60 and 4 at 2.67 Å) and 4 Pt at 2.67 Å [cuboctahedron]"}, "shortest_distances_of_other_pairs_Å": {"Ti–Ti": 3.77}, "lowest_mixture_of_other_formulas": [{"formula": "TiPt3", "space_group": "P-3m1", "share_of_atoms": 0.5, "formation_energy_eV_per_atom": -0.921, "structure_is_from": "the Materials Project"}, {"formula": "Ni", "share_of_atoms": 0.5}], "energy_above_that_mixture_meV_per_atom": 87}, "notes_on_the_results": {"notes": ["The magnetic order is undecided, since the lowest states are too close to rank with confidence. DFT often gives a metal weak moments that the real one lacks, so this one's may not be real."]}, "run_times": {"relaxation_and_ground_state": ["The learned potential PET-OMat, first guess at the structure, which DFT may not use (8 atoms): 9 s on 4 vCPUs (AMD EPYC).", "r²SCAN single point, 15 runs: from 9 s (8 atoms, 400 k-points, light settings) to 35 s (16 atoms, 196 k-points, spin-polarised, light settings) on 4 vCPUs (AMD EPYC), summing to 5.8 min.", "r²SCAN single point, 5 runs (16 atoms, spin-polarised): from 20 s (512 k-points) to 43 s (200 k-points, light settings) on 16 vCPUs (AMD EPYC), summing to 2.7 min.", "r²SCAN relaxation, 2 runs (8 atoms, 5 steps): 11 s (400 k-points, spin-polarised) and 13 s (1,024 k-points) on 16 vCPUs (AMD EPYC).", "r²SCAN single point with band energies (8 atoms, 1,024 k-points, bands at 184 k-points, spin-polarised): 19 s on 16 vCPUs (AMD EPYC).", "r²SCAN single point with density of states (8 atoms, 243 k-points, 1,944-point k-mesh for the density of states, spin-polarised): 9 s on 16 vCPUs (AMD EPYC).", "r²SCAN+SOC single point with density of states (8 atoms, 243 k-points, 1,944-point k-mesh for the density of states): 36 s on 16 vCPUs (AMD EPYC).", "Together these used 91 vCPU-minutes."]}}